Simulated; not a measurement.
{"formula": "K2Ba2NpO6", "space_group": "C2/m", "property": "Mössbauer parameters", "of": {"nucleus": "237Np"}, "method": {"name": "r²SCAN", "program": "dft", "known_error": "In our tests its isomer shifts missed 6 measured ones by 6 mm/s on average, of a range of 92."}, "notes": ["The parameters are for atoms at rest. They are calculated with harder PAW data than usual. Velocities are for the γ ray of 59.54 keV. They are calculated without the U, on the structure and in the magnetic order that r²SCAN+U gave. The coupling is eQVzz, for the ground level's tabulated quadrupole moment Q of +3886 mb (Stone, IAEA, INDC(NDS)-0833, 2021).", "The isomer shift is against NpAl₂, from the density at the nucleus by a straight line that is fitted to the measured shifts of 6 sites. So few sites, of which only one is in a metal, make the known error itself unsure. The one of Np(VI) was missed by 16 mm/s when it was left out of the fit. We haven't compared this nucleus's calculated couplings with measured ones.", "Spin–orbit coupling is left out, which can move the gradients at and beside Np. In our tests it moved some heavy elements' by next to nothing, and Bi's in Bi₂Se₃ by over half.", "The gradients are those of the magnetic state, whose order, uneven filling of the orbitals or slight distortion can give a site a gradient or an asymmetry that the structure's symmetry forbids.", "The line was fitted to shifts from −57 to +35 mm/s, so one outside that range may be further off.", "The remaining notes are on the crystal's structure and ground state.", "The ground state's moments on neptunium are the spins alone, without the orbital moments that spin–orbit coupling brings. The real moments on neptunium, and their order, may be quite different, or they may vanish.", "With spin–orbit coupling a gap in r²SCAN+U is usually too narrow, so it needn't be nearer the real one than the gap without.", "r²SCAN+U can choose the wrong magnetic order, or give one to a crystal that really has none."], "caution": "The crystal's structure or ground state is in some doubt; see the notes after the results.", "structure": {"cell": {"a": 6.676, "b": 11.092, "c": 6.564, "beta": 106.15}, "sites": [["K", "4g", 0, 0.1553, 0], ["Ba", "4h", 0, 0.3385, 0.5], ["Np", "2c", 0, 0, 0.5], ["O", "4i", 0.1998, 0, 0.3097], ["O", "8j", 0.1804, 0.1393, 0.6763]], "relaxed_in": "r²SCAN+U (U = 1 eV on Np)", "starting_structure": "a calculated one from the Alexandria database"}, "values": {"sites": {"Np": {"isomer_shift_mm_per_s": -60, "quadrupole_coupling_mm_per_s": null}}}, "ground_state": {"method": "r²SCAN+U", "program": "dft", "energy_above_hull_meV_per_atom": 46, "magnetic_order": "ferromagnetic", "kind_of_order_is_decided_in_this_method": false}, "notes_on_the_results": {"notes": ["At Np the calculation gives a quadrupole coupling eQVzz of +48.54 mm/s, from Vzz = +24.8 at 64° to its shortest bond (to O) and η = 0.67, with Vzz in 10²¹ V/m².", "No quadrupole coupling is given as a value, since the f shell may be partly filled, and this calculation can't be relied on for which of its orbitals are filled.", "No hyperfine field is given, since at Np it usually comes mostly from the 5f electrons' orbital moment, which needs spin–orbit coupling.", "The remaining notes are on the crystal's structure and ground state.", "The magnetic order is undecided, since the lowest states are too close to rank with confidence.", "The gap depends on the order: in r²SCAN+U and on the same k-points, another state, with opposed spins and no net moment, has a gap that is 0.07 eV wider.", "The electrons with a U may settle in several states, and this is the lowest that a search found in this cell."]}, "run_times": {"this_property": ["r²SCAN single point (11 atoms, 36 k-points, spin-polarised): 42 s on 4 vCPUs (Intel Xeon).", "r²SCAN single point (11 atoms, 192 k-points, spin-polarised): 28 s on 16 vCPUs (Intel Xeon).", "r²SCAN single point with electric field gradients (11 atoms, 192 k-points, spin-polarised, 800 eV cutoff): 68 s on 16 vCPUs (Intel Xeon).", "Together these used 28 vCPU-minutes."]}}